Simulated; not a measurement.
{"formula": "BaCu2Ge2", "space_group": "P4/nmm", "property": "electric field gradients and quadrupole couplings", "method": {"name": "r²SCAN", "program": "dft", "known_error": "In our tests on 74 crystals, 83 quadrupole couplings of various elements lay typically 10% from the measured ones, and within 25% four times in five, though small ones can be far off."}, "notes": ["The gradients are for atoms at rest. Vzz is the tensor's principal value of largest size. A coupling is the size of eQVzz/h, for the isotope's tabulated quadrupole moment Q (Stone, IAEA, INDC(NDS)-0833, 2021). A site's number counts its element's sites in the structure's order."], "caution": "Some of these results are doubtful; see the notes after them.", "structure": {"origin_choice": 2, "cell": {"a": 4.372, "c": 10.475}, "sites": [["Ba", "2c", 0.25, 0.25, 0.2472], ["Cu", "2a", 0.75, 0.25, 0], ["Cu", "2c", 0.25, 0.25, 0.6214], ["Ge", "2b", 0.75, 0.25, 0.5], ["Ge", "2c", 0.25, 0.25, 0.8831]], "relaxed_in": "r²SCAN", "starting_structure": "a calculated one from the Open Quantum Materials Database"}, "values": {"sites": {"Ba": {"Vzz_1e21_V_per_m2": 2.06, "asymmetry": 0.0, "isotope": "137Ba", "quadrupole_coupling_size_MHz": 11.7, "highest_NQR_line_MHz": 5.86}, "Cu1": {"Vzz_1e21_V_per_m2": 0.44, "asymmetry": 0.0, "Vzz_axis": "along c", "isotope": "63Cu", "quadrupole_coupling_size_MHz": 2.36, "highest_NQR_line_MHz": 1.18}, "Cu2": {"Vzz_1e21_V_per_m2": -0.16, "asymmetry": 0.0, "Vzz_axis": "along c (towards a neighbouring Ge)", "isotope": "63Cu", "quadrupole_coupling_size_MHz": 0.827, "highest_NQR_line_MHz": 0.413}, "Ge1": {"Vzz_1e21_V_per_m2": -12.5, "asymmetry": 0.0, "isotope": "73Ge", "quadrupole_coupling_size_MHz": 59.3, "highest_NQR_line_MHz": 9.88}, "Ge2": {"Vzz_1e21_V_per_m2": 4.41, "asymmetry": 0.0, "isotope": "73Ge", "quadrupole_coupling_size_MHz": 20.9, "highest_NQR_line_MHz": 3.48}}}, "ground_state": {"method": "r²SCAN", "program": "dft", "energy_above_hull_meV_per_atom": 78, "magnetic_order": "none"}, "notes_on_the_results": {"notes": ["At Cu2, a coarser mesh of k-points changes the gradient by 25%.", "By Löwdin's projections, Cu1's d orbitals hold 9.69 electrons, and dxy + dx²−y² − (dxz + dyz)/2 − dz² is −0.01, with z along the axis of Vzz; Cu2's d orbitals hold 9.69 electrons, and dxy + dx²−y² − (dxz + dyz)/2 − dz² is −0.04, with z along the axis of Vzz. These counts move charge from anions to cations, so they compare only between sites with like neighbours, and to about 0.03 electron. A positive imbalance makes Vzz more positive, but uneven p orbitals, which aren't counted, often outweigh it.", "At Ba, Ge1 and Ge2, a coarser mesh of k-points may change the gradient by up to a quarter, or by 0.04 × 10²¹ V/m² where it is small.", "The remaining notes are on the crystal's structure and ground state.", "Another structure of this formula, one built by analogy with a form of SrCu₂Ge₂, in space group I4/mmm, lies 40 meV per atom below the crystal."]}, "run_times": {"this_property": ["r²SCAN single point with electric field gradients, 2 runs (10 atoms): 11 s (1,960 k-points) and 16 s (968 k-points) on 16 vCPUs.", "r²SCAN single point (10 atoms, 432 k-points): 47 s on 4 vCPUs (Intel Xeon).", "Together these used 10 vCPU-minutes."]}}